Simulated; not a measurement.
{"formula": "BaRh2", "space_group": "Fd-3m", "property": "phonon-limited electrical resistivity", "method": {"name": "An attempt at harmonic phonons and their coupling to each spin's electrons by linear response in PBEsol, without spin–orbit coupling", "program": "dft", "known_error": "It leaves out magnons and disorder of the spins, and in our tests it gave 0.24 to 0.79 times the measured resistivities of seven magnets that are ordered at 300 K, and Fe's current a polarisation of 21%, against 77% measured in a film (arXiv:2412.20531)."}, "notes": ["It's in PBEsol since the DFT code's linear response in r²SCAN doesn't take magnets.", "The remaining notes are on the crystal's structure and ground state.", "A real form can lie above another if it is made at high pressure or temperature. DFT can also misrank two forms, as r²SCAN puts rutile above anatase, and hcp Co above bcc."], "caution": "The crystal's structure or ground state is in some doubt; see the notes after the results.", "values": {"resistivity_300K_microohm_cm": null}, "structure": {"origin_choice": 2, "cell": {"a": 7.859}, "sites": [["Ba", "8a", 0.125, 0.125, 0.125], ["Rh", "16d", 0.5, 0.5, 0.5]], "relaxed_in": "r²SCAN", "starting_structure": "a calculated one from the Materials Project"}, "ground_state": {"method": "r²SCAN", "program": "dft", "energy_above_hull_meV_per_atom": 42, "magnetic_order": "ferromagnetic"}, "notes_on_the_results": {"notes": ["No value is given. PBEsol loses its moments, so the response would be of another state than the ground state's. Either state may be the real one.", "The remaining notes are on the crystal's structure and ground state.", "The crystal lies 42 meV per atom above another structure of this formula, one from our own calculations in space group P4_332.", "DFT often gives a metal weak moments that the real one lacks, so this one's may not be real."]}, "run_times": {"this_property": ["PBEsol single point, 3 runs (6 atoms): from 6 s (9×9×9 k-mesh) to 12 s (9×9×9 k-mesh, spin-polarised) on 4 vCPUs (AMD EPYC), summing to 25 s.", "PBEsol relaxation (6 atoms, 7×7×7 k-mesh, 5 steps): 8 s on 4 vCPUs (AMD EPYC).", "Together these used 2.2 vCPU-minutes."]}}